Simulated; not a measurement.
{"formula": "Gd2TeS2", "space_group": "P-3m1", "property": "electric field gradients and quadrupole couplings", "method": {"name": "r²SCAN+rVV10", "program": "dft", "known_error": "In our tests on 74 crystals, none a known magnet or with a U, 83 quadrupole couplings lay typically 10% from the measured ones, but small ones can be far off, and in four salts with nearly degenerate d orbitals Fe's Mössbauer splittings were mostly 1.6 to 3 times too large."}, "notes": ["The gradients are for atoms at rest. Vzz is the tensor's principal value of largest size. A coupling is the size of eQVzz/h, for the isotope's tabulated quadrupole moment Q (Stone, IAEA, INDC(NDS)-0833, 2021).", "Spin–orbit coupling is left out, which can move the gradients at and beside Gd and Te. In our tests it moved some heavy elements' by next to nothing, and Bi's in Bi₂Se₃ by over half.", "The gradient at Gd is less sure than the known error says: in our tests on three metals, Gd's was 0.4 to 1.6 times the measured one.", "The gradients are those of the magnetic state, whose order, uneven filling of the orbitals or slight distortion can give a site a gradient or an asymmetry that the structure's symmetry forbids. Where it makes a site's atoms differ, the largest is given. An NQR line leaves out the hyperfine field of that order, which would split it.", "The remaining notes are on the crystal's structure and ground state.", "The gap in r²SCAN+rVV10 is typically 20 to 30% too narrow, by our tests.", "With spin–orbit coupling a gap in r²SCAN+rVV10 is usually too narrow, so it needn't be nearer the real one than the gap without.", "r²SCAN+rVV10 can choose the wrong magnetic order, or give one to a crystal that really has none."], "structure": {"cell": {"a": 4.51, "c": 7.633}, "sites": [["Gd", "2d", "1/3", "2/3", 0.2673], ["Te", "1a", 0, 0, 0], ["S", "2d", "1/3", "2/3", 0.6347]], "relaxed_in": "r²SCAN+rVV10", "starting_structure": "a calculated one from the Open Quantum Materials Database"}, "values": {"sites": {"Gd": {"Vzz_1e21_V_per_m2": 4.73, "asymmetry": 0.01, "isotope": "155Gd", "quadrupole_coupling_size_MHz": 145, "highest_NQR_line_MHz": 72.7}, "Te": {"Vzz_1e21_V_per_m2": -1.36, "asymmetry": 0.02}, "S": {"Vzz_1e21_V_per_m2": -0.84, "asymmetry": 0.03, "Vzz_axis": "along c (towards a neighbouring Gd)", "isotope": "33S", "quadrupole_coupling_size_MHz": 1.42, "highest_NQR_line_MHz": 0.708}}}, "ground_state": {"method": "r²SCAN+rVV10", "program": "dft", "energy_above_hull_meV_per_atom": 2, "magnetic_order": "antiferromagnetic"}, "notes_on_the_results": {"notes": ["By Löwdin's projections, S's p orbital along the axis of Vzz holds 1.59 electrons, and the two across it 1.58 each on average. These counts move charge from anions to cations, so they compare only between sites with like neighbours, and to about 0.03 electron. In our tests an imbalance of under 0.2 electron followed the gradient poorly."]}, "run_times": {"this_property": ["r²SCAN+rVV10 single point with electric field gradients (10 atoms, 160 k-points, spin-polarised): 26 s on 16 vCPUs (Intel Xeon).", "r²SCAN+rVV10 single point (10 atoms, 160 k-points, spin-polarised): 39 s on 16 vCPUs (Intel Xeon).", "Together these used 17 vCPU-minutes."]}}